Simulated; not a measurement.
{"material": "amorphous BaTiO₃ on InP", "family": "amorphous insulators on silicon, germanium and other cubic channels", "design": {"channel": "InP", "host": "Ti", "guest": "Ba", "share": 0.5, "nitrogen": 0}, "what": "one periodic stack of amorphous BaTiO₃ and InP(001), with two interfaces", "formula": "Ba27In48Ti27O93P40", "method": "A stack is periodic, with two abrupt interfaces on InP(001), and has no native oxide, interlayer, hydrogen or fixed charge. Both of the channel's faces end in In. The insulator has just enough extra anions to take the electrons of the faces' cut bonds. The insulator was melted and quenched between the faces by the learned potential PET-MAD, with every mass set to 25 u, under restraints that keep the channel whole, its back bonds free of anions, the anions apart and the film unpolarised. Then r²SCAN relaxed it for up to about eight steps at one k-point, with the channel's inner planes held, and lined up the two sides by the potentials at their atoms. The insulator's edges are medians over 6 cells of the glass alone, which PET-MAD quenched and r²SCAN relaxed. They are from PBE0 with 1/ε∞ of exact exchange, in one snapshot of PET-MAD's zero-point and 300 K vibrations. The channel's edges are HSE06's at r²SCAN's lattice, with the valence edge raised as spin–orbit coupling raises r²SCAN's. The code is our DFT code, but for the channel's lattice and spin–orbit shift and the glass's ε∞, which are VASP's.", "check_against_measurements": {"summary": "This method failed its check, against internal photoemission from one group on 12 channels and photoemission from seven groups on silicon. Between channels, a change in the insulator's conduction edge over the channel's valence edge was 0.68 eV off (root mean square), where 0.5 was allowed and predicting no change gives 0.70. A change of insulator was 0.69 eV off for electrons, against 0.64, and 0.87 for holes, against 0.92. Without silica, both were about twice as far off as predicting no change. Against internal photoemission, the conduction edges of insulators other than silica lay 0.5 eV too low on silicon, on average, and 0.5 eV too high on germanium. Barriers for holes were 0.7 eV too high on average, and Al₂O₃'s and HfO₂'s on silicon 0.9 to 2.3 eV too high. Nine of the alloy channels weren't compared, SiGe among them. The channel's gap, which the barrier for electrons subtracts, is unchecked, as are the density, the permittivity and the bonds.", "properties": {}}, "caveats": ["The potential feels no long-range field, and it sets where the ions near the interface end up, and so the interface's dipole. Melting eight pairs again in r²SCAN moved their mean barriers by up to 0.7 eV, and the standard errors leave that out.", "A stack has a gap if r²SCAN gives it over 0.3 eV at its one k-point. The others are averaged in, and the mean is unsound if they are the majority.", "By our own rule, a cell is partly crystallised if its cations' strongest Bragg peak is over half a perfect crystal's. Glassy ones have 0.15 to 0.4 of it, and some lie between.", "The hybrid's gaps of these glasses can miss those of real films by about 2 eV either way. Silica's is 9.9 eV against a measured 8.9 (Afanas'ev and Stesmans, 2000)."], "this_stack": {"electron_barrier_ev": 2.33, "hole_barrier_ev": 2.23, "r2scan_gap_at_one_k_point_ev": 1.728}, "mean_of_all_stacks": {"electron_barrier_ev": 2.608, "hole_barrier_ev": 1.951, "percent_with_a_gap": 100.0}, "partly_crystallised": false, "strongest_bragg_peak_of_the_cations": 0.21, "mean_atom_of_the_channel_faces": {"bonds_to_insulator_anions": 2.438, "bonds_to_insulator_cations": 0.188, "bonds_along_the_face": 0.0, "share_with_under_four_bonds": 0.0}, "largest_force_left_ev_angstrom": 0.111, "quench_ps": 13.8, "structure_from_learned_potential": {"lattice_angstrom": [[11.81, 0.0, 0.0], [0.0, 11.81, 0.0], [0.0, 0.0, 35.45]], "sites_fractional": [["In", 0.9919, 0.0062, 0.4404], ["In", 0.2681, 0.2689, 0.4094], ["In", 0.978, 0.4833, 0.4081], ["In", 0.2636, 0.7446, 0.4115], ["In", 0.4692, 0.973, 0.4215], ["In", 0.7646, 0.2791, 0.4206], ["In", 0.4916, 0.5036, 0.411], ["In", 0.7647, 0.7803, 0.4205], ["P", 0.1238, 0.3756, 0.3719], ["P", 0.3796, 0.1201, 0.3746], ["P", 0.1244, 0.8848, 0.3816], ["P", 0.3785, 0.6265, 0.3674], ["P", 0.6303, 0.3796, 0.3747], ["P", 0.8806, 0.1264, 0.3842], ["P", 0.6259, 0.8883, 0.377], ["P", 0.873, 0.6388, 0.3761], ["In", 0.9934, 0.2415, 0.3343], ["In", 0.2466, 0.9961, 0.3342], ["In", 0.0091, 0.759, 0.3353], ["In", 0.249, 0.5007, 0.3305], ["In", 0.5053, 0.2506, 0.3336], ["In", 0.7563, 0.0102, 0.3359], ["In", 0.5097, 0.7595, 0.3325], ["In", 0.7518, 0.5056, 0.3332], ["P", 0.125, 0.125, 0.2915], ["P", 0.375, 0.375, 0.2915], ["P", 0.125, 0.625, 0.2915], ["P", 0.375, 0.875, 0.2915], ["P", 0.625, 0.125, 0.2915], ["P", 0.875, 0.375, 0.2915], ["P", 0.625, 0.625, 0.2915], ["P", 0.875, 0.875, 0.2915], ["In", 0.0, 0.0, 0.2499], ["In", 0.25, 0.25, 0.2499], ["In", 0.0, 0.5, 0.2499], ["In", 0.25, 0.75, 0.2499], ["In", 0.5, 0.0, 0.2499], ["In", 0.75, 0.25, 0.2499], ["In", 0.5, 0.5, 0.2499], ["In", 0.75, 0.75, 0.2499], ["P", 0.125, 0.375, 0.2082], ["P", 0.375, 0.125, 0.2082], ["P", 0.125, 0.875, 0.2082], ["P", 0.375, 0.625, 0.2082], ["P", 0.625, 0.375, 0.2082], ["P", 0.875, 0.125, 0.2082], ["P", 0.625, 0.875, 0.2082], ["P", 0.875, 0.625, 0.2082], ["In", 0.0, 0.25, 0.1666], ["In", 0.25, 0.0, 0.1666], ["In", 0.0, 0.75, 0.1666], ["In", 0.25, 0.5, 0.1666], ["In", 0.5, 0.25, 0.1666], ["In", 0.75, 0.0, 0.1666], ["In", 0.5, 0.75, 0.1666], ["In", 0.75, 0.5, 0.1666], ["P", 0.125, 0.125, 0.1249], ["P", 0.375, 0.375, 0.1249], ["P", 0.125, 0.625, 0.1249], ["P", 0.375, 0.875, 0.1249], ["P", 0.625, 0.125, 0.1249], ["P", 0.875, 0.375, 0.1249], ["P", 0.625, 0.625, 0.1249], ["P", 0.875, 0.875, 0.1249], ["In", 0.0004, 0.9983, 0.0823], ["In", 0.2474, 0.2514, 0.0823], ["In", 0.0058, 0.4903, 0.0832], ["In", 0.2472, 0.7534, 0.0867], ["In", 0.5072, 0.9972, 0.0826], ["In", 0.7495, 0.2525, 0.0812], ["In", 0.514, 0.4865, 0.0831], ["In", 0.7585, 0.7451, 0.0827], ["P", 0.112, 0.3573, 0.0391], ["P", 0.385, 0.1326, 0.0414], ["P", 0.1286, 0.8664, 0.0399], ["P", 0.381, 0.6271, 0.0514], ["P", 0.6285, 0.3701, 0.034], ["P", 0.8733, 0.12, 0.0411], ["P", 0.6409, 0.8763, 0.0407], ["P", 0.8882, 0.6201, 0.0401], ["In", 0.9674, 0.2124, 0.9835], ["In", 0.2859, 0.9749, 0.0084], ["In", 0.0402, 0.7106, 0.9982], ["In", 0.2446, 0.5063, 0.017], ["In", 0.4802, 0.2463, 0.9851], ["In", 0.7337, 0.028, 0.9921], ["In", 0.5087, 0.7378, 0.0095], ["In", 0.7878, 0.4808, 0.9964], ["O", 0.2809, 0.8999, 0.8313], ["O", 0.4562, 0.9147, 0.9071], ["O", 0.5317, 0.625, 0.9653], ["O", 0.3631, 0.4158, 0.9844], ["O", 0.5572, 0.3632, 0.943], ["Ti", 0.4775, 0.4394, 0.7483], ["O", 0.5718, 0.0924, 0.9696], ["O", 0.6811, 0.0527, 0.5764], ["O", 0.9746, 0.8517, 0.7016], ["O", 0.516, 0.2115, 0.5659], ["O", 0.0679, 0.0279, 0.6279], ["Ba", 0.7207, 0.4672, 0.5019], ["O", 0.0745, 0.3094, 0.762], ["Ba", 0.1661, 0.2612, 0.6274], ["O", 0.1254, 0.7799, 0.638], ["O", 0.3317, 0.3906, 0.5893], ["Ba", 0.6122, 0.8887, 0.7565], ["O", 0.6569, 0.2717, 0.4661], ["O", 0.8524, 0.4528, 0.609], ["Ba", 0.1694, 0.4381, 0.9236], ["O", 0.9931, 0.5422, 0.8916], ["O", 0.7928, 0.9049, 0.5329], ["O", 0.7857, 0.2176, 0.6213], ["Ba", 0.8788, 0.9435, 0.9047], ["Ba", 0.499, 0.9947, 0.8432], ["O", 0.5829, 0.6905, 0.5113], ["Ti", 0.2951, 0.8717, 0.7797], ["O", 0.7217, 0.7331, 0.5655], ["O", 0.1685, 0.6092, 0.9751], ["O", 0.8885, 0.3615, 0.97], ["O", 0.21, 0.176, 0.7107], ["O", 0.3569, 0.2108, 0.9412], ["Ti", 0.172, 0.0059, 0.8493], ["Ti", 0.6906, 0.4325, 0.8045], ["O", 0.3718, 0.3889, 0.434], ["Ba", 0.5154, 0.6531, 0.5775], ["Ti", 0.4841, 0.355, 0.582], ["Ba", 0.2561, 0.8065, 0.9163], ["O", 0.8131, 0.3115, 0.5414], ["O", 0.6209, 0.6357, 0.4305], ["O", 0.1059, 0.2181, 0.9444], ["Ba", 0.4134, 0.079, 0.695], ["Ti", 0.197, 0.9564, 0.6359], ["O", 0.8883, 0.3913, 0.4462], ["O", 0.4342, 0.585, 0.4652], ["O", 0.0796, 0.9187, 0.8758], ["O", 0.1425, 0.9472, 0.4734], ["O", 0.9569, 0.107, 0.4876], ["Ba", 0.0502, 0.299, 0.5079], ["Ba", 0.9322, 0.6616, 0.8214], ["O", 0.6318, 0.3844, 0.7529], ["Ti", 0.1279, 0.8197, 0.7078], ["O", 0.5763, 0.1044, 0.6432], ["Ti", 0.637, 0.1804, 0.6081], ["Ba", 0.4213, 0.0144, 0.5747], ["Ti", 0.4586, 0.6621, 0.8061], ["O", 0.0051, 0.2421, 0.5792], ["O", 0.2859, 0.6288, 0.5967], ["O", 0.1648, 0.6772, 0.7096], ["Ti", 0.8512, 0.7604, 0.7136], ["O", 0.6655, 0.8908, 0.9469], ["O", 0.549, 0.5425, 0.7897], ["O", 0.1868, 0.6161, 0.4474], ["O", 0.4541, 0.2834, 0.7382], ["O", 0.6315, 0.1558, 0.8745], ["Ba", 0.8671, 0.0469, 0.664], ["O", 0.3385, 0.6179, 0.8355], ["Ti", 0.2312, 0.1345, 0.9306], ["Ti", 0.8692, 0.3139, 0.5889], ["O", 0.1518, 0.8658, 0.7584], ["Ti", 0.2478, 0.5035, 0.5611], ["Ba", 0.9441, 0.9874, 0.7771], ["Ba", 0.6898, 0.4673, 0.6732], ["Ba", 0.371, 0.682, 0.6819], ["Ba", 0.4616, 0.3187, 0.8724], ["O", 0.24, 0.9054, 0.6851], ["O", 0.8418, 0.7734, 0.7637], ["O", 0.1092, 0.0833, 0.8125], ["Ba", 0.4433, 0.2768, 0.491], ["O", 0.83, 0.6681, 0.4958], ["O", 0.5313, 0.4455, 0.5454], ["O", 0.6553, 0.8339, 0.467], ["O", 0.2383, 0.0953, 0.5301], ["O", 0.8481, 0.101, 0.9533], ["O", 0.0373, 0.3261, 0.6824], ["Ba", 0.7496, 0.1137, 0.5083], ["O", 0.5705, 0.8618, 0.6035], ["O", 0.2256, 0.3866, 0.8459], ["O", 0.2258, 0.9961, 0.9533], ["O", 0.8302, 0.4848, 0.7999], ["O", 0.9771, 0.7492, 0.9453], ["O", 0.404, 0.0474, 0.4708], ["O", 0.2498, 0.1095, 0.8791], ["Ba", 0.9976, 0.3326, 0.8268], ["Ba", 0.9017, 0.661, 0.6098], ["Ba", 0.6206, 0.6715, 0.8974], ["O", 0.2639, 0.4225, 0.5098], ["O", 0.729, 0.0075, 0.8163], ["O", 0.9611, 0.1118, 0.723], ["Ba", 0.037, 0.5045, 0.727], ["O", 0.4814, 0.5126, 0.7059], ["O", 0.6052, 0.6696, 0.6482], ["Ti", 0.7353, 0.1472, 0.8374], ["O", 0.4192, 0.8732, 0.9819], ["Ti", 0.6225, 0.8175, 0.6551], ["O", 0.7838, 0.5623, 0.9422], ["O", 0.1094, 0.4785, 0.5691], ["O", 0.5059, 0.8569, 0.6835], ["Ti", 0.0679, 0.2238, 0.7189], ["O", 0.2064, 0.193, 0.4582], ["O", 0.8617, 0.6205, 0.694], ["O", 0.5831, 0.3446, 0.6206], ["O", 0.7887, 0.8713, 0.6243], ["O", 0.3338, 0.4562, 0.7745], ["O", 0.8694, 0.1752, 0.8591], ["O", 0.9039, 0.856, 0.4455], ["O", 0.5454, 0.7598, 0.8298], ["O", 0.4926, 0.1965, 0.8075], ["O", 0.3781, 0.9863, 0.7664], ["Ti", 0.5821, 0.2239, 0.7668], ["Ti", 0.9023, 0.6358, 0.9181], ["Ti", 0.7134, 0.895, 0.5822], ["O", 0.7163, 0.2657, 0.802], ["Ti", 0.5264, 0.9494, 0.9497], ["O", 0.2657, 0.6332, 0.5227], ["Ba", 0.0409, 0.0038, 0.5526], ["O", 0.7297, 0.8429, 0.6963], ["O", 0.4143, 0.8099, 0.4401], ["O", 0.0568, 0.757, 0.5622], ["O", 0.2464, 0.8874, 0.5881], ["O", 0.3906, 0.5087, 0.9114], ["Ba", 0.0418, 0.7367, 0.4894], ["Ba", 0.2807, 0.2191, 0.7803], ["Ti", 0.2452, 0.5048, 0.8145], ["Ti", 0.2475, 0.0603, 0.4818], ["Ti", 0.5363, 0.719, 0.4628], ["Ba", 0.7592, 0.307, 0.9146], ["O", 0.1066, 0.5461, 0.7999], ["O", 0.6507, 0.4391, 0.8533], ["O", 0.3926, 0.7502, 0.7675], ["O", 0.2985, 0.0695, 0.6305], ["Ti", 0.7332, 0.7678, 0.5132], ["O", 0.8295, 0.7214, 0.8833], ["Ti", 0.2903, 0.5507, 0.4812], ["Ti", 0.4647, 0.4861, 0.9534], ["Ti", 0.1793, 0.7476, 0.5925], ["O", 0.6123, 0.0997, 0.7414]]}, "structure_after_r2scan": {"lattice_angstrom": [[11.81, 0.0, 0.0], [0.0, 11.81, 0.0], [0.0, 0.0, 35.45]], "sites_fractional": [["In", 0.9821, 0.0001, 0.4393], ["In", 0.257, 0.2645, 0.4078], ["In", 0.9995, 0.4972, 0.4118], ["In", 0.2542, 0.738, 0.409], ["In", 0.46, 0.9692, 0.4225], ["In", 0.7709, 0.2866, 0.4201], ["In", 0.4843, 0.4999, 0.4095], ["In", 0.7554, 0.7747, 0.4197], ["P", 0.1178, 0.3736, 0.3701], ["P", 0.3784, 0.119, 0.3753], ["P", 0.119, 0.884, 0.3814], ["P", 0.3745, 0.6244, 0.3658], ["P", 0.6285, 0.3792, 0.3745], ["P", 0.878, 0.1256, 0.3841], ["P", 0.6202, 0.8889, 0.3774], ["P", 0.8729, 0.6353, 0.377], ["In", 0.9898, 0.2387, 0.3338], ["In", 0.2452, 0.995, 0.3344], ["In", 0.005, 0.7563, 0.3352], ["In", 0.2454, 0.4963, 0.3299], ["In", 0.5042, 0.2488, 0.3337], ["In", 0.7538, 0.0086, 0.3361], ["In", 0.5089, 0.759, 0.3324], ["In", 0.7528, 0.5054, 0.3336], ["P", 0.125, 0.125, 0.2915], ["P", 0.375, 0.375, 0.2915], ["P", 0.125, 0.625, 0.2915], ["P", 0.375, 0.875, 0.2915], ["P", 0.625, 0.125, 0.2915], ["P", 0.875, 0.375, 0.2915], ["P", 0.625, 0.625, 0.2915], ["P", 0.875, 0.875, 0.2915], ["In", 0.0, 0.0, 0.2499], ["In", 0.25, 0.25, 0.2499], ["In", 0.0, 0.5, 0.2499], ["In", 0.25, 0.75, 0.2499], ["In", 0.5, 0.0, 0.2499], ["In", 0.75, 0.25, 0.2499], ["In", 0.5, 0.5, 0.2499], ["In", 0.75, 0.75, 0.2499], ["P", 0.125, 0.375, 0.2082], ["P", 0.375, 0.125, 0.2082], ["P", 0.125, 0.875, 0.2082], ["P", 0.375, 0.625, 0.2082], ["P", 0.625, 0.375, 0.2082], ["P", 0.875, 0.125, 0.2082], ["P", 0.625, 0.875, 0.2082], ["P", 0.875, 0.625, 0.2082], ["In", 0.0, 0.25, 0.1666], ["In", 0.25, 0.0, 0.1666], ["In", 0.0, 0.75, 0.1666], ["In", 0.25, 0.5, 0.1666], ["In", 0.5, 0.25, 0.1666], ["In", 0.75, 0.0, 0.1666], ["In", 0.5, 0.75, 0.1666], ["In", 0.75, 0.5, 0.1666], ["P", 0.125, 0.125, 0.1249], ["P", 0.375, 0.375, 0.1249], ["P", 0.125, 0.625, 0.1249], ["P", 0.375, 0.875, 0.1249], ["P", 0.625, 0.125, 0.1249], ["P", 0.875, 0.375, 0.1249], ["P", 0.625, 0.625, 0.1249], ["P", 0.875, 0.875, 0.1249], ["In", 0.9975, 0.0013, 0.0824], ["In", 0.2437, 0.2546, 0.0821], ["In", 0.0038, 0.4914, 0.083], ["In", 0.2456, 0.7548, 0.0866], ["In", 0.5043, 0.9989, 0.0823], ["In", 0.7477, 0.2541, 0.0802], ["In", 0.5124, 0.4876, 0.0822], ["In", 0.755, 0.7478, 0.0825], ["P", 0.1047, 0.3558, 0.0385], ["P", 0.3804, 0.1352, 0.0417], ["P", 0.1229, 0.8673, 0.0407], ["P", 0.3761, 0.6267, 0.0509], ["P", 0.6236, 0.3687, 0.0325], ["P", 0.8661, 0.1162, 0.04], ["P", 0.6338, 0.8737, 0.0396], ["P", 0.8806, 0.6176, 0.0406], ["In", 0.9495, 0.2098, 0.9812], ["In", 0.2766, 0.9801, 0.0092], ["In", 0.029, 0.7126, 1.0], ["In", 0.2356, 0.5082, 0.0169], ["In", 0.4628, 0.2501, 0.9844], ["In", 0.7164, 0.0258, 0.9914], ["In", 0.498, 0.7378, 0.007], ["In", 0.7827, 0.4804, 0.9948], ["O", 0.2531, 0.8959, 0.824], ["O", 0.437, 0.9048, 0.9069], ["O", 0.5021, 0.6286, 0.9607], ["O", 0.356, 0.4148, 0.9863], ["O", 0.5349, 0.3629, 0.9404], ["Ti", 0.4592, 0.4238, 0.7466], ["O", 0.557, 0.0962, 0.9685], ["O", 0.6385, 0.047, 0.5702], ["O", 0.9559, 0.8366, 0.7006], ["O", 0.4846, 0.2093, 0.5625], ["O", 0.0482, 0.0361, 0.6277], ["Ba", 0.7088, 0.4694, 0.4989], ["O", 0.0599, 0.2953, 0.757], ["Ba", 0.1493, 0.2705, 0.6214], ["O", 0.0828, 0.7587, 0.6385], ["O", 0.3155, 0.4045, 0.5849], ["Ba", 0.6005, 0.8784, 0.7566], ["O", 0.6531, 0.2731, 0.4632], ["O", 0.832, 0.4481, 0.6053], ["Ba", 0.1364, 0.4351, 0.9241], ["O", 0.9821, 0.5604, 0.8931], ["O", 0.7725, 0.9033, 0.5328], ["O", 0.7657, 0.2075, 0.6128], ["Ba", 0.8677, 0.9563, 0.9004], ["Ba", 0.4684, 0.9813, 0.8413], ["O", 0.565, 0.6846, 0.5095], ["Ti", 0.2784, 0.8619, 0.773], ["O", 0.6949, 0.7324, 0.5646], ["O", 0.1566, 0.6113, 0.9755], ["O", 0.8796, 0.3624, 0.9658], ["O", 0.1918, 0.1583, 0.707], ["O", 0.3354, 0.2074, 0.9417], ["Ti", 0.1556, 0.9985, 0.8482], ["Ti", 0.6673, 0.4125, 0.8053], ["O", 0.352, 0.3935, 0.4336], ["Ba", 0.4913, 0.6481, 0.5759], ["Ti", 0.464, 0.3542, 0.5783], ["Ba", 0.2214, 0.7956, 0.9217], ["O", 0.799, 0.3086, 0.536], ["O", 0.6132, 0.6291, 0.431], ["O", 0.085, 0.2089, 0.9409], ["Ba", 0.4049, 0.0729, 0.6918], ["Ti", 0.1842, 0.9751, 0.6337], ["O", 0.8958, 0.3969, 0.4463], ["O", 0.4142, 0.5854, 0.461], ["O", 0.0728, 0.9137, 0.8788], ["O", 0.1303, 0.94, 0.473], ["O", 0.942, 0.0997, 0.4862], ["Ba", 0.0345, 0.2953, 0.5035], ["Ba", 0.91, 0.6441, 0.8223], ["O", 0.6129, 0.3696, 0.753], ["Ti", 0.1101, 0.7997, 0.6949], ["O", 0.5738, 0.1, 0.6426], ["Ti", 0.614, 0.1758, 0.6041], ["Ba", 0.3978, 0.0089, 0.5679], ["Ti", 0.4353, 0.6472, 0.805], ["O", 0.987, 0.2386, 0.5753], ["O", 0.2546, 0.6352, 0.5871], ["O", 0.1541, 0.662, 0.7043], ["Ti", 0.8326, 0.7452, 0.7119], ["O", 0.6433, 0.8893, 0.9466], ["O", 0.5254, 0.5262, 0.7895], ["O", 0.1552, 0.5882, 0.4392], ["O", 0.4366, 0.2684, 0.736], ["O", 0.6016, 0.139, 0.8744], ["Ba", 0.8397, 0.0473, 0.6615], ["O", 0.3105, 0.6009, 0.8315], ["Ti", 0.214, 0.1282, 0.9289], ["Ti", 0.8515, 0.3105, 0.5836], ["O", 0.1449, 0.8585, 0.7473], ["Ti", 0.2258, 0.5046, 0.5526], ["Ba", 0.9488, 0.9609, 0.7688], ["Ba", 0.672, 0.4583, 0.67], ["Ba", 0.3698, 0.6776, 0.6879], ["Ba", 0.4296, 0.3043, 0.8715], ["O", 0.2275, 0.8916, 0.6761], ["O", 0.8241, 0.7574, 0.7621], ["O", 0.0784, 0.078, 0.8145], ["Ba", 0.4394, 0.27, 0.4873], ["O", 0.8169, 0.6689, 0.4971], ["O", 0.5212, 0.4399, 0.542], ["O", 0.6407, 0.831, 0.4661], ["O", 0.2168, 0.0932, 0.5284], ["O", 0.825, 0.1019, 0.9524], ["O", 0.0221, 0.3178, 0.6779], ["Ba", 0.7349, 0.1096, 0.5047], ["O", 0.5416, 0.8563, 0.602], ["O", 0.2034, 0.3657, 0.8404], ["O", 0.2112, 0.9956, 0.9546], ["O", 0.8077, 0.4652, 0.8046], ["O", 0.9734, 0.7598, 0.9467], ["O", 0.3914, 0.0403, 0.4728], ["O", 0.2421, 0.0982, 0.8773], ["Ba", 0.9734, 0.3019, 0.8212], ["Ba", 0.8729, 0.6603, 0.608], ["Ba", 0.605, 0.7043, 0.8999], ["O", 0.2563, 0.4093, 0.5055], ["O", 0.6983, 0.9884, 0.8186], ["O", 0.9406, 0.1036, 0.7197], ["Ba", 0.0241, 0.4936, 0.7233], ["O", 0.4705, 0.496, 0.704], ["O", 0.5842, 0.6654, 0.6467], ["Ti", 0.7065, 0.1297, 0.8375], ["O", 0.4087, 0.879, 0.9833], ["Ti", 0.6044, 0.8139, 0.653], ["O", 0.7751, 0.5804, 0.9451], ["O", 0.0884, 0.4679, 0.5588], ["O", 0.4931, 0.8562, 0.6831], ["Ti", 0.0513, 0.2119, 0.7137], ["O", 0.1914, 0.1838, 0.4552], ["O", 0.8426, 0.6062, 0.6914], ["O", 0.5612, 0.3366, 0.6175], ["O", 0.7571, 0.8744, 0.6228], ["O", 0.3103, 0.442, 0.7696], ["O", 0.8393, 0.1575, 0.861], ["O", 0.8925, 0.8512, 0.4453], ["O", 0.517, 0.7461, 0.8303], ["O", 0.4725, 0.1816, 0.8055], ["O", 0.3664, 0.9746, 0.7611], ["Ti", 0.5642, 0.2095, 0.7653], ["Ti", 0.8906, 0.6523, 0.9195], ["Ti", 0.6826, 0.8933, 0.58], ["O", 0.698, 0.2458, 0.8005], ["Ti", 0.5068, 0.9538, 0.9483], ["O", 0.2371, 0.6195, 0.5113], ["Ba", 0.0194, 0.0047, 0.5516], ["O", 0.7131, 0.8293, 0.6947], ["O", 0.4004, 0.8071, 0.4388], ["O", 0.0317, 0.7567, 0.561], ["O", 0.2149, 0.8919, 0.5889], ["O", 0.3516, 0.4953, 0.911], ["Ba", 0.0315, 0.7289, 0.4883], ["Ba", 0.2615, 0.2039, 0.7767], ["Ti", 0.2204, 0.4865, 0.8102], ["Ti", 0.2325, 0.0551, 0.4805], ["Ti", 0.5229, 0.7143, 0.4612], ["Ba", 0.7297, 0.2892, 0.9145], ["O", 0.0807, 0.5288, 0.7965], ["O", 0.6215, 0.4072, 0.8528], ["O", 0.3775, 0.736, 0.7647], ["O", 0.2851, 0.0845, 0.626], ["Ti", 0.7154, 0.7673, 0.5122], ["O", 0.8176, 0.7349, 0.8841], ["Ti", 0.2728, 0.5276, 0.4721], ["Ti", 0.4411, 0.4849, 0.9501], ["Ti", 0.1485, 0.7494, 0.5929], ["O", 0.5985, 0.0877, 0.7392]]}, "definitions": "The barrier for holes is the channel's valence edge less the insulator's, and that for electrons is the insulator's conduction edge less the channel's. By our own rule, the glass's valence edge passes over one filled level for every 20 anions, which in oxides usually puts it 0.2 to 0.7 eV under the highest, and with nitrogen can put it further. Its conduction edge passes over up to as many empty levels that are spread over fewer than ten atoms.", "run_times": ["r²SCAN and HSE06 on the channel's crystal in our DFT code (8 atoms): 28 s on 16 vCPUs (AMD EPYC).", "melt, quench and vibrations of the glass with PET-MAD, 6 runs (100 atoms): 1,839 to 3,179 s each on 4 vCPUs (AMD EPYC).", "r²SCAN relaxation of the glass in our DFT code, 6 runs (100 atoms): 161 to 1,033 s each on 16 vCPUs (AMD EPYC, Intel Xeon).", "levels of the glass in our DFT code, once with HSE06 and twice with dielectric-dependent PBE0, 6 runs (100 atoms): 462 to 707 s each on 16 vCPUs (AMD EPYC, Intel Xeon).", "melt and quench of the insulator on the channel with PET-MAD, 10 runs (235 atoms): 760 to 1,197 s each on 16 vCPUs (AMD EPYC, Intel Xeon).", "r²SCAN relaxation of the stack in our DFT code, 10 runs (235 atoms): 251 to 952 s each on 16 vCPUs (AMD EPYC, Intel Xeon)."]}